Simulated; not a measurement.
{"formula": "Hg0.633Ge0.367Te", "space_group": "F-43m", "property": "random alloy", "of": {"alloy": "Hg1-xGexTe", "x": 0.367}, "method": {"name": "r²SCAN+rVV10 on a special quasirandom cell of 60 atoms, at 0 K and without the entropy of mixing; the gap is HSE06's without spin–orbit coupling, from that cell's highest filled level to its lowest empty one", "program": "The DFT code, and icet 4.0 for the arrangement", "known_error": "In our tests on 27 semiconductors to which it gave under 1 eV, HSE06 missed the measured gap by 0.2 eV on average."}, "notes": ["The gap is that of one small arrangement, whose outermost levels may lie on a few atoms, so it can differ in a larger cell.", "Neither end member was found to have moments, and the cell was calculated without spin.", "Spin–orbit coupling is left out, which may narrow the gap.", "The distances are means over each shared site's 4 nearest atoms in the structure that is given, and leave out any bond that the cell has formed since."], "caution": "Some of these results are doubtful; see the notes after them.", "values": {"band_gap_eV": 0.84, "mixing_energy_meV_per_atom": -54.8, "interaction_parameter_eV_per_shared_site": -0.472, "formation_energy_eV_per_atom": -0.039, "density_g_per_cm3": 7.35, "volume_Å3_per_atom": 31.78, "volume_above_vegards_law_percent": -4.0, "mean_lengths_of_the_given_structures_bonds_Å": {"Hg–Te": 3.01, "Ge–Te": 2.94}}, "structure": {"cell": {"a": 6.488}, "sites": [[{"Hg": 0.633, "Ge": 0.367}, "4a", 0, 0, 0], ["Te", "4c", 0.25, 0.25, 0.25]], "relaxed_in": "r²SCAN+rVV10", "starting_structure": "one between the relaxed HgTe and GeTe, both begun in the structure of HgTe, which is a measured one from the Crystallography Open Database"}, "ground_state": {"method": "r²SCAN+rVV10", "program": "dft", "energy_above_hull_meV_per_atom": 88}, "notes_on_the_results": {"notes": ["The cell didn't keep the structure that is given, since its atoms moved up to 1.7 Å from their sites and it was strained by 25%, so its values are those of a distorted form.", "Among measured and predicted phases the hull is of HgTe (F-43m) and GeTe (R-3m), and lies 143 meV per atom below the end members in this structure, from which the mixing energy is taken.", "The structure is the supercell's average, in HgTe's symmetry, and the atoms lie up to 1.71 Å from its sites. A learned potential took the relaxation's first steps, and DFT finished it.", "The formation energy is relative to solid Hg, diamond Ge and trigonal Te."]}, "run_times": {"this_property": ["r²SCAN+rVV10 single point, 4 runs (2 atoms): from 4 s to 6 s (both of those: 9×9×9 k-mesh, spin-polarised, light settings) on 4 vCPUs (AMD EPYC), summing to 21 s.", "r²SCAN+rVV10 relaxation, 2 runs (2 atoms): 9 s (11×11×11 k-mesh, 5 steps) and 10 s (15×15×15 k-mesh, 2 steps) on 4 vCPUs (AMD EPYC).", "r²SCAN+rVV10 single point with band energies, 3 runs (2 atoms, 9×9×9 k-mesh): from 4 s (bands at 2 k-points) to 10 s (bands at 332 k-points) on 4 vCPUs (AMD EPYC), summing to 20 s.", "r²SCAN+rVV10 single point with density of states (2 atoms, 2,000 k-points): 6 s on 4 vCPUs (AMD EPYC).", "r²SCAN+rVV10+SOC single point with density of states (2 atoms, 2,000 k-points): 9 s on 16 vCPUs (AMD EPYC).", "r²SCAN+rVV10+SOC single point with band energies (2 atoms, 2,000 k-points, bands at 8 k-points): 12 s on 4 vCPUs (AMD EPYC).", "The learned potential PET-MAD, first guess at the structure, which DFT may not use (2 atoms): 11 s on 4 vCPUs (AMD EPYC).", "r²SCAN+rVV10 single point, 4 runs (2 atoms): from 4 s (6×6×6 k-mesh, light settings) to 9 s (5×5×5 k-mesh, spin-polarised) on 4 vCPUs (Intel Xeon), summing to 28 s.", "r²SCAN+rVV10 single point (60 atoms, 64 k-points): 2.1 min on 16 vCPUs (AMD EPYC).", "r²SCAN+rVV10 relaxation, 6 runs (2 atoms): from 6 s (8×8×8 k-mesh, 2 steps) to 13 s (14×14×14 k-mesh, 4 steps) on 4 vCPUs (Intel Xeon), summing to 58 s.", "r²SCAN+rVV10 relaxation (60 atoms, 3×3×3 k-mesh, 8 steps): 11 min on 16 vCPUs (Intel Xeon).", "r²SCAN+rVV10 single point with band energies, 4 runs (2 atoms, 9×9×9 k-mesh): from 8 s (bands at 332 k-points) to 10 s (bands at 108 k-points) on 4 vCPUs (Intel Xeon), summing to 35 s.", "r²SCAN+rVV10 single point with band energies, 2 runs (60 atoms, 18 k-points): 3.3 min (bands at 59 k-points) and 8.4 min (bands at 82 k-points) on 16 vCPUs.", "The learned potential PET-MAD, relaxations of the shaken end members, with the choice of their supercell, 2 runs: 2.9 min (70 atoms) and 4.0 min (60 atoms) on 4 vCPUs (AMD EPYC).", "HSE06 single point with band energies, 2 runs (2 atoms, 6×6×6 k-mesh, bands at 3 k-points): 9 to 10 s each on 16 vCPUs.", "HSE06 single point with band energies (60 atoms, 4 k-points, bands at 3 k-points): 5.8 min on 32 vCPUs (Intel Xeon).", "icet and the learned potential PET-MAD, search for a special quasirandom structure, and its relaxation to start DFT from (60 atoms): 1.9 min on 4 vCPUs (AMD EPYC).", "r²SCAN+rVV10 relaxation, unconverged, 5 runs (60 atoms, 3×3×3 k-mesh, 6 steps): 3.0 to 15 min each on 16 vCPUs, summing to 54 min.", "Together these used 25 vCPU-hours.", "Of these, the runs added for a random alloy's supercell (methods run: r²SCAN+rVV10, a learned potential, HSE06) used 25 vCPU-hours.", "A calculation may also rest on runs that weren't added for it.", "Its runs, timed or not, include those on its pure end members."]}}